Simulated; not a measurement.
{"formula": "RbLi7Ge8", "space_group": "P6_3mc", "property": "electric field gradients and quadrupole couplings", "method": {"name": "r²SCAN", "program": "dft", "known_error": "In our tests on 74 crystals, 83 quadrupole couplings of various elements lay typically 10% from the measured ones, and within 25% four times in five, though small ones can be far off."}, "notes": ["The gradients are for atoms at rest. Vzz is the tensor's principal value of largest size. A coupling is the size of eQVzz/h, for the isotope's tabulated quadrupole moment Q (Stone, IAEA, INDC(NDS)-0833, 2021). A site's number counts its element's sites in the structure's order."], "caution": "Some of these results are doubtful; see the notes after them.", "structure": {"cell": {"a": 9.694, "c": 16.475}, "sites": [["Rb", "2b", "1/3", "2/3", 0], ["Rb", "2b", "1/3", "2/3", 0.429], ["Li", "2a", 0, 0, 0.1213], ["Li", "2a", 0, 0, 0.4372], ["Li", "6c", 0.1602, 0.8398, 0.8686], ["Li", "6c", 0.1664, 0.8336, 0.6845], ["Li", "6c", 0.4429, 0.5571, 0.2228], ["Li", "6c", 0.4744, 0.5256, 0.5876], ["Ge", "2b", "1/3", "2/3", 0.6628], ["Ge", "6c", 0.0905, 0.9095, 0.2789], ["Ge", "6c", 0.1726, 0.8274, 0.1518], ["Ge", "6c", 0.4205, 0.5795, 0.7916], ["Ge", "12d", 0.0028, 0.2629, 0.5202]], "relaxed_in": "r²SCAN", "starting_structure": "a calculated one from the Materials Project"}, "values": {"sites": {"Rb1": {"Vzz_1e21_V_per_m2": -0.39, "asymmetry": 0.0, "isotope": "87Rb", "quadrupole_coupling_size_MHz": 1.27, "highest_NQR_line_MHz": 0.633}, "Rb2": {"Vzz_1e21_V_per_m2": 3.77, "asymmetry": 0.0, "isotope": "87Rb", "quadrupole_coupling_size_MHz": 12.2, "highest_NQR_line_MHz": 6.08}, "Li1": {"Vzz_1e21_V_per_m2": -0.005, "asymmetry": 0.0, "Vzz_axis": "along c (towards a neighbouring Li)", "isotope": "7Li", "quadrupole_coupling_size_MHz": 0.0051, "highest_NQR_line_MHz": 0.0026}, "Li2": {"Vzz_1e21_V_per_m2": 0.034, "asymmetry": 0.0, "Vzz_axis": "along c (towards a neighbouring Li)", "isotope": "7Li", "quadrupole_coupling_size_MHz": 0.033, "highest_NQR_line_MHz": 0.017}, "Li3": {"Vzz_1e21_V_per_m2": 0.053, "asymmetry": 0.71, "Vzz_axis": "at right angles to c", "isotope": "7Li", "quadrupole_coupling_size_MHz": 0.051, "highest_NQR_line_MHz": 0.027}, "Li4": {"Vzz_1e21_V_per_m2": -0.027, "asymmetry": 0.51, "Vzz_axis": "towards a neighbouring Ge", "isotope": "7Li", "quadrupole_coupling_size_MHz": 0.026, "highest_NQR_line_MHz": 0.014}, "Li5": {"Vzz_1e21_V_per_m2": 0.26, "asymmetry": 0.04, "Vzz_axis": "towards a neighbouring Li", "isotope": "7Li", "quadrupole_coupling_size_MHz": 0.256, "highest_NQR_line_MHz": 0.128}, "Li6": {"Vzz_1e21_V_per_m2": 0.178, "asymmetry": 0.44, "Vzz_axis": "at 82° to its shortest bond (to Ge)", "isotope": "7Li", "quadrupole_coupling_size_MHz": 0.172, "highest_NQR_line_MHz": 0.089}, "Ge1": {"Vzz_1e21_V_per_m2": 3.66, "asymmetry": 0.0, "isotope": "73Ge", "quadrupole_coupling_size_MHz": 17.3, "highest_NQR_line_MHz": 2.89}, "Ge2": {"Vzz_1e21_V_per_m2": 4.72, "asymmetry": 0.64, "isotope": "73Ge", "quadrupole_coupling_size_MHz": 22.4, "highest_NQR_line_MHz": 3.6}, "Ge3": {"Vzz_1e21_V_per_m2": 5.07, "asymmetry": 0.93, "isotope": "73Ge", "quadrupole_coupling_size_MHz": 24.0, "highest_NQR_line_MHz": 3.71}, "Ge4": {"Vzz_1e21_V_per_m2": 5.57, "asymmetry": 0.12, "isotope": "73Ge", "quadrupole_coupling_size_MHz": 26.4, "highest_NQR_line_MHz": 4.4}, "Ge5": {"Vzz_1e21_V_per_m2": -6.79, "asymmetry": 0.8, "isotope": "73Ge", "quadrupole_coupling_size_MHz": 32.2, "highest_NQR_line_MHz": 5.08}}}, "ground_state": {"method": "r²SCAN", "program": "dft", "energy_above_hull_meV_per_atom": 34, "magnetic_order": "none"}, "notes_on_the_results": {"notes": ["Where the asymmetry is near 1, Vzz's sign and axis say little.", "The remaining notes are on the crystal's structure and ground state.", "At its size, the gap in r²SCAN is typically 20 to 40% too narrow, by our tests, and can be under half the real one."]}, "run_times": {"this_property": ["r²SCAN single point with electric field gradients (64 atoms, 48 k-points): 37 s on 16 vCPUs (AMD EPYC)."]}}